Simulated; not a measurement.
{"step": "CH3F* → CH3* + F*", "face": "η₂-CuAl(001)", "about": "Part of a network of reactions for the thermal atomic layer deposition of CuAl on itself. The slab was cut from the crystal at rev-vdW-DF2's lattice (a = 12.064, b = 4.085, c = 6.914 Å), and is 11.3 Å thick, with its lowest 70% of atoms held and Al and Cu outermost. That cell is monoclinic, with β = 124.9°. In rev-vdW-DF2 it had the lowest surface energy of 43 endings of 6 low-index faces that aren't polar, each in its smallest cell, at chemical potentials midway between those of the film's equilibria with its two neighbouring solids. In rev-vdW-DF2's tests of this slab with Cl, CO and an adatom, a finer k-mesh than the energies' moved an energy of adsorption by up to 0.02 eV (1.6%), a wider cell (where the site was the same) by 0.01 eV (1.1%), and more held layers by 0.05 eV (3.6%), where the percentages are of those energies' mean size. The film is taken to be this form of the crystal, though it may grow in another, or be amorphous.", "method": "Plane-wave PAW DFT in our DFT code. rev-vdW-DF2 made the structures and vibrations, from starts that learned potentials proposed, and r²SCAN+rVV10, optB88-vdW and RPBE are single points on those structures. optB88-vdW is close kin to rev-vdW-DF2, so their agreement shows little, and RPBE has no dispersion, so it binds large fragments too weakly. A star marks what is adsorbed. Each fragment is alone in its cell on a clean face, where a film that grows is crowded and rough. Energies are electronic, with no zero-point energy unless they say so. The slab is Al60Cu55, with its lowest 80 atoms held, in a cell of 1.23 nm² by 27.5 Å, with a dipole correction. Its k-mesh is 2×2 shifted for structures and 3×3 shifted for energies, which are extrapolated from a Gaussian smearing of 0.2 eV. Each energy had a search for lower electronic states. rev-vdW-DF2's also tested for a magnet, and the other methods have spin only where it found one. Wavenumbers are with the slab held still, so by the reduced mass the stretch of a bond to one of its atoms is too low, by up to about half where that atom is much the lighter. Reactants and products are each at their lowest found, and apart, from runs that aren't among those timed here. Free molecules and solids were relaxed in rev-vdW-DF2 too, in cells and meshes of their own, and each method has one cutoff for them and the slab. Atoms count as bonded within 1.22 times the sum of their covalent radii plus 0.1 Å, and hollows of different stacking aren't told apart.", "search": "The learned potential PET-MAD began 18 scans and 40 guesses with the bonds half made, and refined the lowest, which it also tried at 24 other places. Another learned potential climbed from 32 copies of the lowest tops. DFT tried 3 of the lowest paths, and a lower one may exist. Moves between sites and conformers are taken to be faster than the step. One calculator jumped between all these structures, which is the likely cause of any warning on its trajectory's energy.", "known_errors": ["Against 15 barriers of small molecules on Ru, Rh, Ir and NiAl, derived from measurements (three are those of functionals that match molecular beams, one of them RPBE), the mean absolute error was 0.41 eV (46% of the mean size) in rev-vdW-DF2, 0.50 (55%) in r²SCAN+rVV10, 0.35 (39%) in optB88-vdW and 0.16 (18%) in RPBE. On average rev-vdW-DF2 put the 7 from the gas 0.56 eV (77%) too low, the 5 splittings on the surface 0.29 eV (31%) too low and the 3 recombinations 0.28 eV (22%) too high. In rev-vdW-DF2, 29 differences between them of over 0.2 eV (0.87 on average) were 58% off, and 86% had the right sign. So rev-vdW-DF2 missed our pass mark (0.2 eV and 25%, with differences under 50% off and 85% right in sign). RPBE met it. Trends between faces are barely tested. No measured case had a halogen, a precursor or a large ligand, or was on Mo or a silicide.", "A random 162 steps were searched again on PET-MAD alone, about three times as hard and from another seed. In rev-vdW-DF2 its top was over 0.1 eV lower (about 14% of a typical barrier) in 24, and that much higher in 11. Only 10 of the lower ones were converged saddles that lead to the products, and those were at most 0.5 eV lower.", "As a test of the program alone, VASP made r²SCAN+rVV10 single points on the same structures for 1099 steps of smaller fragments without spin. Its barriers differed from our DFT code's by a mean 0.004 eV (0.6% of their mean size), and by at most 0.03."], "outcome": "The top is a saddle that was converged on DFT's forces, with a negative curvature along its mode. DFT relaxations from its two sides gave the structures before and after it. Those could stop at 0.05 eV/Å, so either may be a shelf and no true minimum.", "top_above_the_reactants_eV": {"rev-vdW-DF2": 0.38, "r²SCAN+rVV10": 0.44, "optB88-vdW": 0.33, "RPBE": 0.37, "range": "0.11 eV, 29% of their mean size (0.11 eV without RPBE)"}, "top_above_the_free_molecule_eV": {"rev-vdW-DF2": 0.0, "r²SCAN+rVV10": -0.02, "optB88-vdW": -0.1, "RPBE": 0.4, "range": "0.50 eV, 385% of their mean size (0.10 eV without RPBE)", "signs": "differ, but only by RPBE's"}, "reaction_energy_eV": {"rev-vdW-DF2": -2.66, "r²SCAN+rVV10": -2.69, "optB88-vdW": -2.78, "RPBE": -2.68, "range": "0.12 eV, 4% of their mean size (0.12 eV without RPBE)", "signs": "agree"}, "rates": {"about": "By transition-state theory, at kT/h over the highest in free energy of the top and the two sides, with no tunnelling, diffusion or count of equivalent paths. Where two fragments meet, a constant is per site, and is to be multiplied by both coverages. The adsorbate's atoms vibrate harmonically on a rigid slab, with imaginary modes and those under 50 cm⁻¹ raised to that, which understates the entropy of what is loosely bound.", "°C": [200, 300, 400], "forward": {"rev-vdW-DF2_zero_point_change_to_the_top_eV": -0.1, "rev-vdW-DF2_prefactor_over_the_top_at_300_°C_per_s": "8.2e+12", "log10_rate_constant_per_s": {"rev-vdW-DF2": [9.9, 10.5, 10.9], "r²SCAN+rVV10": [9.2, 9.9, 10.4], "optB88-vdW": [10.4, 10.9, 11.2], "RPBE": [9.9, 10.5, 10.9], "range": [1.2, 1.0, 0.8], "range_without_RPBE": [1.2, 1.0, 0.8]}}, "backward": {"rev-vdW-DF2_zero_point_change_to_the_top_eV": -0.01, "rev-vdW-DF2_prefactor_over_the_top_at_300_°C_per_s": "1.5e+13", "log10_rate_constant_per_s": {"rev-vdW-DF2": [-19.1, -13.4, -9.4], "r²SCAN+rVV10": [-20.2, -14.3, -10.2], "optB88-vdW": [-20.0, -14.2, -10.1], "RPBE": [-19.3, -13.6, -9.6], "range": [1.1, 0.9, 0.8], "range_without_RPBE": [1.1, 0.9, 0.8]}}, "from_the_gas": {"about": "Of an ideal gas that is trapped at every collision, and then either leaves or takes this step, on 15 sites a nm².", "collisions_per_site_and_s_at_10_Pa": [14000.0, 13000.0, 12000.0], "log10_chance_per_collision": {"rev-vdW-DF2": [-1.7, -1.6, -1.5], "r²SCAN+rVV10": [-1.4, -1.4, -1.3], "optB88-vdW": [-0.7, -0.8, -0.8], "RPBE": [-5.9, -5.1, -4.4], "range": [5.2, 4.3, 3.6], "range_without_RPBE": [1.0, 0.8, 0.7]}}}, "in_rev-vdW-DF2": {"apart": {"CH3F*": "F to 1 Al", "CH3*": "C to 1 Al", "F*": "F to 1 Al"}, "along_the_path": {"before": {"eV_against_the_top_on_the_structures_mesh": -0.34, "parting_C1–F5_Å": 1.45, "bonded": "F to 1 Al"}, "top": {"eV_against_the_top_on_the_structures_mesh": 0.0, "parting_C1–F5_Å": 1.8, "bonded": "F to 1 Al"}, "after": {"eV_against_the_top_on_the_structures_mesh": -2.86, "parting_C1–F5_Å": 3.22, "bonded": "C to 1 Al; F to 1 Al"}}, "at_the_top": {"bonds_to_the_slab_Å": {"F5–Al(s)": [1.83]}, "own_bonds_Å": {"C1–H2": 1.09, "C1–H3": 1.09, "C1–H4": 1.09}, "bader_charge_e": -0.41, "bader_charges_e": {"C1": 0.13, "H2": 0.08, "H3": 0.07, "H4": 0.07, "F5": -0.76}, "work_function_eV": {"clean": 4.09, "with_it": 3.72}, "moment_of_the_cell_μB": 0.32, "largest_move_of_a_slab_atom_Å": 0.21, "wavenumbers_cm-1": "549i 57 68 95 107 131 338 754 771 1071 1376 1379 3008 3170 3192", "structure_Å": "C1 0.00 0.00 2.92; H2 -0.45 -0.19 3.89; H3 0.24 1.03 2.66; H4 0.62 -0.79 2.49; F5 -1.49 -0.19 1.93; Al(s) -1.67 -0.72 0.20"}}, "notes": ["No barrier was sought between the gas and its adsorbed state."], "run_times": ["a search for a fragment's poses with the learned potential PET-MAD (120 atoms): 223 s on 16 vCPUs (AMD EPYC).", "a search for a step's saddles with the learned potential PET-MAD (120 atoms): 1,530 s on 16 vCPUs (AMD EPYC).", "rev-vdW-DF2 search for a saddle and its ends in our DFT code, with the learned potential PET-MAD choosing the steps, 2 runs (120 atoms): 5,399 to 5,974 s each on 16 vCPUs (AMD EPYC).", "rev-vdW-DF2 relaxation of a slab in our DFT code (115 atoms): 109 s on 16 vCPUs (Intel Xeon).", "rev-vdW-DF2 single point on a slab in our DFT code, with a search for lower electronic states, 3 runs (115 to 120 atoms): 61 to 1,895 s each on 16 vCPUs (Intel Xeon).", "r²SCAN+rVV10 single point on a slab in our DFT code, with a search for lower electronic states (115 atoms): 171 s on 16 vCPUs (AMD EPYC).", "optB88-vdW single point on a slab in our DFT code, with a search for lower electronic states (115 atoms): 266 s on 16 vCPUs (Intel Xeon).", "RPBE single point on a slab in our DFT code, with a search for lower electronic states (115 atoms): 43 s on 16 vCPUs (AMD EPYC).", "searches for saddles and their ends with a learned potential, and not DFT (120 atoms): 58 s on one shared H100.", "r²SCAN+rVV10 single point on a slab in our DFT code, with a search for lower electronic states, 2 runs (120 atoms): 268 to 1,117 s each on 32 vCPUs (AMD EPYC, Intel Xeon).", "optB88-vdW single point on a slab in our DFT code, with a search for lower electronic states, 2 runs (120 atoms): 246 to 385 s each on 32 vCPUs (Intel Xeon).", "RPBE single point on a slab in our DFT code, with a search for lower electronic states, 2 runs (120 atoms): 366 to 521 s each on 32 vCPUs (AMD EPYC, Intel Xeon).", "rev-vdW-DF2 force constants of an adsorbate by finite differences in our DFT code, 2 runs (120 atoms): 725 to 1,817 s each on 16 vCPUs (AMD EPYC, Intel Xeon).", "rev-vdW-DF2 single point on a slab in our DFT code, with a search for lower electronic states (120 atoms): 284 s on 32 vCPUs (Intel Xeon)."]}